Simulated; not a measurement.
{"formula": "Tl2UF7", "space_group": "C2/c", "property": "orbital make-up of the electronic states", "method": {"name": "r²SCAN+U (U = 1 eV on uranium), with Löwdin's projections of the states", "program": "dft", "known_error": "We haven't tested it with a U on an f shell, and without a U another choice of orbitals often changes a share by 10 to 60% of itself, and typically moves a centre by 0.1 eV, or by 0.3 for an early metal's d and 0.7 for a metal's p."}, "notes": ["The DFT code projects the states on free atoms' orbitals, made orthogonal by Löwdin's method, and our own script averages over energy, so counts and shares are approximate.", "A shell's centre is the mean energy of the middle 80% of its filled states, over all its element's atoms, and its marks are the means around their 10% and 90% points. Its count includes its share of the bonds, so a formally empty shell has one too.", "What a shell has below the lowest energy that is counted, as in the 2s bands of N, O and F, is left out, so its count can be short.", "Energies are from the valence-band top, and states are counted down to −12 eV, or −17 for Tl 6s. A shell may have gaps between its marks, so its centre is a mean and needn't be a level. Weight in a distant band can pull a mark far out, and the centre too.", "The U lowers the filled states of the shell that it acts on and raises the empty ones, so these figures depend on its size.", "In reality the 5f states of U are much changed by spin–orbit coupling and by correlation, which are left out, so their figures are only a rough guide.", "The shares of the highest filled and the lowest empty state are means over any states that are degenerate with them. Those within 0.3 eV can differ, since a flatter band nearby can outweigh that state.", "The rest of the states lies in shells that aren't named, such as most elements' outer s, or in no orbital, as between the atoms. Most metals' empty p shells aren't projected on, so their neighbours' counts and shares take in part of that weight.", "The d shell of U is wide enough to take in part of the neighbours' states, so its weight in the filled states can be too high.", "These states are calculated without spin–orbit coupling, which would split Tl 6p.", "The remaining notes are on the crystal's structure and ground state.", "The ground state's moments on uranium are the spins alone, without the orbital moments that spin–orbit coupling brings. The real moments on uranium, and their order, may be quite different, or they may vanish.", "In our tests on UO₂, CeO₂ and CeF₃, the gap in r²SCAN+U was about 1 to 3 eV too narrow (against the measured gaps in Chen and Kaltsoyannis, J. Phys. Chem. C 126, 11426, 2022; Lukens et al., Chemical Science, 2023; and Itoh et al., Journal of Luminescence, 2009).", "With spin–orbit coupling a gap in r²SCAN+U is usually too narrow, so it needn't be nearer the real one than the gap without.", "r²SCAN+U can choose the wrong magnetic order, or give one to a crystal that really has none."], "caution": "The crystal's structure or ground state is in some doubt; see the notes after the results.", "structure": {"cell": {"a": 14.136, "b": 7.324, "c": 8.923, "beta": 129.04}, "sites": [["Tl", "8f", 0.173, 0.062, 0.2647], ["U", "4e", 0, 0.5718, 0.25], ["F", "4e", 0, 0.8647, 0.25], ["F", "8f", 0.078, 0.3715, 0.0413], ["F", "8f", 0.113, 0.3224, 0.4044], ["F", "8f", 0.171, 0.3671, 0.8251]], "relaxed_in": "r²SCAN+U (U = 1 eV on uranium)", "starting_structure": "a calculated one from the Alexandria database"}, "values": {"filled_shells": {"Tl 6s": {"electrons_per_atom": 1.9, "centre_eV": -2.11, "lower_mark_eV": -5.0, "upper_mark_eV": -0.8}, "Tl 6p": {"electrons_per_atom": 0.4, "centre_eV": -3.58, "lower_mark_eV": -4.9, "upper_mark_eV": -1.2}, "U 6d": {"electrons_per_atom": 1.3, "centre_eV": -4.69, "lower_mark_eV": -5.2, "upper_mark_eV": -3.5}, "U 5f": {"electrons_per_atom": 2.3, "centre_eV": -2.16, "lower_mark_eV": -4.4, "upper_mark_eV": 0.0}, "F 2p": {"electrons_per_atom": 5.4, "centre_eV": -3.44, "lower_mark_eV": -4.9, "upper_mark_eV": -2.2}}, "shares_within_0.3_eV_of_the_valence_band_top_percent": {"U 5f": 81, "F 2p": 15, "Tl 6s": 2, "Tl 6p": 1, "the rest": 2}, "shares_within_0.3_eV_of_the_conduction_band_bottom_percent": {"U 5f": 85, "F 2p": 11, "Tl 6p": 1, "U 6d": 1, "the rest": 2}, "shares_of_the_highest_filled_state_percent": {"U 5f": 79, "F 2p": 16, "Tl 6s": 2, "the rest": 2}, "shares_of_the_lowest_empty_state_percent": {"U 5f": 85, "F 2p": 10, "Tl 6p": 2, "U 6d": 1, "the rest": 2}}, "ground_state": {"method": "r²SCAN+U", "program": "dft", "energy_above_hull_meV_per_atom": 0, "magnetic_order": "antiferromagnetic", "kind_of_order_is_decided_in_this_method": false}, "notes_on_the_results": {"notes": ["The remaining notes are on the crystal's structure and ground state.", "The crystal's relaxation moved far from the starting structure.", "The magnetic order is undecided, since the lowest states are too close to rank with confidence.", "The gap depends on the order: in r²SCAN+U and on the same k-points, another state, with a net moment of 1.0 μB per formula unit, has a gap that is 0.08 eV narrower.", "The electrons with a U may settle in several states, and this is the lowest that a search found in this cell."]}, "run_times": {"this_property": ["r²SCAN+U single point with density of states (20 atoms, 4×4×4 k-mesh, 9×9×9 k-mesh for the density of states, spin-polarised): 8.5 min on 16 vCPUs (Intel Xeon)."]}}